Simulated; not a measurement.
{"material": "amorphous Ti₀.₆Ca₀.₄O₁.₆ on 4H-SiC", "family": "amorphous insulators on GaN and silicon carbide", "design": {"channel": "4H-SiC", "host": "Ti", "guest": "Ca", "share": 0.4, "nitrogen": 0}, "what": "one periodic stack of amorphous Ti₀.₆Ca₀.₄O₁.₆ and 4H-SiC(0001), with two interfaces", "formula": "Ca15Ti23C120H24O73Si120", "method": "Quenched from the melt with the learned potential PET-MAD, and partly relaxed in r²SCAN with the channel's inner planes held. The barriers use this stack's line-up, HSE06 edges for the channel, and dielectric-dependent PBE0 edges for the vibrating glass. The channel is two mirrored halves, whose backs are capped with hydrogen and face each other across a gap.", "check_against_measurements": {"summary": "Barriers for holes were compared with 18 photoemission values from three groups, mostly of simple oxides on GaN. A change of insulator within one group's values was 0.63 eV off, against 1.03 eV for predicting no change, but among the metal oxides alone it was hardly better than predicting no change. Barriers for electrons failed the same check (1.6 eV off, no better than no change), and oxynitrides, the interface's own dipole and the other properties are unchecked.", "properties": {"barrier for holes": {"bar": "missed, with an error in a change of 0.63 eV, where 0.5 was allowed and predicting no change gives 1.03", "least_change_taken_as_resolved": "0.65 eV"}}, "failed": {"barrier for electrons": "an error in a change of 1.63 eV, against a bar of 0.50 and 1.60 for predicting no change"}}, "known_limit": "Against 12 measured cases on GaN and SiC, ten of this method's conduction edges were within about 0.8 eV, as often high as low. MgO's was about 3 eV too low, and that of an oxide of Al and Ti 1.5 eV too high. So a change in the barrier for electrons between insulators was no better than predicting none.", "caveats": ["By our own rule, a cell is partly crystallised if its cations' strongest Bragg peak is over half a perfect crystal's. Glassy ones have 0.15 to 0.4 of it, and some lie between.", "The hybrid's gaps of these glasses can miss those of real films by about 2 eV either way. Silica's is 9.9 eV against a measured 8.9 (Afanas'ev and Stesmans, 2000), and MgO's barriers on GaN are 2.3 eV for holes and 0.1 for electrons, against a measured 1.2 and 2.8 (Supardan and colleagues, 2019)."], "quench_ps": 13.8, "partly_crystallised": false, "strongest_bragg_peak_of_the_cations": 0.262, "barriers_ev": {"electrons": 0.223, "holes": 2.129}, "r2scan_gap_at_one_k_point_ev": 1.873, "largest_force_left_ev_angstrom": 0.478, "structure_from_learned_potential": {"lattice_angstrom": [[9.228, 5.328, 0.0], [-9.228, 5.328, 0.0], [0.0, 0.0, 45.881]], "sites_fractional": [["Si", 0.9983, 0.5014, 0.5971], ["Si", 0.1686, 0.8357, 0.597], ["Si", 0.0009, 0.0036, 0.5977], ["Si", 0.1661, 0.3361, 0.5954], ["Si", 0.3351, 0.6699, 0.598], ["Si", 0.3332, 0.1742, 0.5981], ["Si", 0.5041, 0.5049, 0.5999], ["Si", 0.6693, 0.8358, 0.5996], ["Si", 0.5007, 0.0014, 0.5963], ["Si", 0.6647, 0.3293, 0.5985], ["Si", 0.8321, 0.667, 0.5975], ["Si", 0.835, 0.1678, 0.5963], ["C", 0.1666, 0.6678, 0.5839], ["C", 0.3341, 0.0048, 0.5842], ["C", 0.1666, 0.1687, 0.583], ["C", 0.3354, 0.5036, 0.5845], ["C", 0.5011, 0.8349, 0.584], ["C", 0.5017, 0.3357, 0.5845], ["C", 0.668, 0.6697, 0.584], ["C", 0.8351, 0.0021, 0.5839], ["C", 0.6674, 0.1662, 0.5834], ["C", 0.8309, 0.4985, 0.5841], ["C", 0.0014, 0.8359, 0.5845], ["C", 0.9991, 0.3361, 0.5828], ["Si", 0.1667, 0.6667, 0.5426], ["Si", 0.3334, 0.0011, 0.5426], ["Si", 0.1667, 0.1667, 0.5423], ["Si", 0.3345, 0.5012, 0.543], ["Si", 0.5004, 0.8332, 0.5428], ["Si", 0.5005, 0.3341, 0.5431], ["Si", 0.6666, 0.6671, 0.5431], ["Si", 0.8335, 1.0, 0.5427], ["Si", 0.6666, 0.1664, 0.5423], ["Si", 0.8322, 0.4994, 0.5428], ["Si", 0.0, 0.8339, 0.5428], ["Si", 0.9996, 0.3338, 0.542], ["C", 0.1667, 0.5, 0.5288], ["C", 0.3333, 0.8333, 0.5288], ["C", 0.1667, 1.0, 0.5288], ["C", 0.3333, 0.3333, 0.5288], ["C", 0.5, 0.6667, 0.5288], ["C", 0.5, 0.1667, 0.5288], ["C", 0.6667, 0.5, 0.5288], ["C", 0.8333, 0.8333, 0.5288], ["C", 0.6667, 1.0, 0.5288], ["C", 0.8333, 0.3333, 0.5288], ["C", 0.0, 0.6667, 0.5288], ["C", 0.0, 0.1667, 0.5288], ["Si", 0.1667, 0.5, 0.4875], ["Si", 0.3333, 0.8333, 0.4875], ["Si", 0.1667, 1.0, 0.4875], ["Si", 0.3333, 0.3333, 0.4875], ["Si", 0.5, 0.6667, 0.4875], ["Si", 0.5, 0.1667, 0.4875], ["Si", 0.6667, 0.5, 0.4875], ["Si", 0.8333, 0.8333, 0.4875], ["Si", 0.6667, 1.0, 0.4875], ["Si", 0.8333, 0.3333, 0.4875], ["Si", 0.0, 0.6667, 0.4875], ["Si", 0.0, 0.1667, 0.4875], ["C", 0.1667, 0.6667, 0.4738], ["C", 0.3333, 0.0, 0.4738], ["C", 0.1667, 0.1667, 0.4738], ["C", 0.3333, 0.5, 0.4738], ["C", 0.5, 0.8333, 0.4738], ["C", 0.5, 0.3333, 0.4738], ["C", 0.6667, 0.6667, 0.4738], ["C", 0.8333, 0.0, 0.4738], ["C", 0.6667, 0.1667, 0.4738], ["C", 0.8333, 0.5, 0.4738], ["C", 0.0, 0.8333, 0.4738], ["C", 0.0, 0.3333, 0.4738], ["Si", 0.1667, 0.6667, 0.4326], ["Si", 0.3333, 0.0, 0.4326], ["Si", 0.1667, 0.1667, 0.4326], ["Si", 0.3333, 0.5, 0.4326], ["Si", 0.5, 0.8333, 0.4326], ["Si", 0.5, 0.3333, 0.4326], ["Si", 0.6667, 0.6667, 0.4326], ["Si", 0.8333, 0.0, 0.4326], ["Si", 0.6667, 0.1667, 0.4326], ["Si", 0.8333, 0.5, 0.4326], ["Si", 0.0, 0.8333, 0.4326], ["Si", 0.0, 0.3333, 0.4326], ["C", 1.0, 0.5, 0.4191], ["C", 0.1667, 0.8333, 0.4191], ["C", 0.0, 0.0, 0.4191], ["C", 0.1667, 0.3333, 0.4191], ["C", 0.3333, 0.6667, 0.4191], ["C", 0.3333, 0.1667, 0.4191], ["C", 0.5, 0.5, 0.4191], ["C", 0.6667, 0.8333, 0.4191], ["C", 0.5, 1.0, 0.4191], ["C", 0.6667, 0.3333, 0.4191], ["C", 0.8333, 0.6667, 0.4191], ["C", 0.8333, 0.1667, 0.4191], ["Si", 1.0, 0.5, 0.3778], ["Si", 0.1667, 0.8333, 0.3778], ["Si", 0.0, 0.0, 0.3778], ["Si", 0.1667, 0.3333, 0.3778], ["Si", 0.3333, 0.6667, 0.3778], ["Si", 0.3333, 0.1667, 0.3778], ["Si", 0.5, 0.5, 0.3778], ["Si", 0.6667, 0.8333, 0.3778], ["Si", 0.5, 1.0, 0.3778], ["Si", 0.6667, 0.3333, 0.3778], ["Si", 0.8333, 0.6667, 0.3778], ["Si", 0.8333, 0.1667, 0.3778], ["C", 0.1667, 0.6667, 0.364], ["C", 0.3333, 0.0, 0.364], ["C", 0.1667, 0.1667, 0.364], ["C", 0.3333, 0.5, 0.364], ["C", 0.5, 0.8333, 0.364], ["C", 0.5, 0.3333, 0.364], ["C", 0.6667, 0.6667, 0.364], ["C", 0.8333, 0.0, 0.364], ["C", 0.6667, 0.1667, 0.364], ["C", 0.8333, 0.5, 0.364], ["C", 0.0, 0.8333, 0.364], ["C", 0.0, 0.3333, 0.364], ["H", 0.1667, 0.6667, 0.3407], ["H", 0.3333, 0.0, 0.3407], ["H", 0.1667, 0.1667, 0.3407], ["H", 0.3333, 0.5, 0.3407], ["H", 0.5, 0.8333, 0.3407], ["H", 0.5, 0.3333, 0.3407], ["H", 0.6667, 0.6667, 0.3407], ["H", 0.8333, 0.0, 0.3407], ["H", 0.6667, 0.1667, 0.3407], ["H", 0.8333, 0.5, 0.3407], ["H", 0.0, 0.8333, 0.3407], ["H", 0.0, 0.3333, 0.3407], ["Si", 0.9985, 0.5002, 0.0004], ["Si", 0.1679, 0.8349, 0.9996], ["Si", 0.0016, 0.0031, 0.9972], ["Si", 0.1609, 0.3322, 0.9977], ["Si", 0.3319, 0.6659, 0.001], ["Si", 0.3319, 0.17, 0.0014], ["Si", 0.5002, 0.4984, 0.9986], ["Si", 0.6691, 0.8345, 0.9997], ["Si", 0.5006, 0.0047, 0.0019], ["Si", 0.6604, 0.3316, 0.0008], ["Si", 0.8342, 0.6644, 1.0], ["Si", 0.8317, 0.1716, 0.9985], ["C", 0.1668, 0.6683, 0.0138], ["C", 0.3318, 0.0011, 0.0138], ["C", 0.1638, 0.1678, 0.0132], ["C", 0.3322, 0.4987, 0.0123], ["C", 0.5009, 0.8341, 0.0134], ["C", 0.4978, 0.3351, 0.0149], ["C", 0.6672, 0.6669, 0.0125], ["C", 0.8339, 0.0024, 0.012], ["C", 0.6661, 0.1684, 0.0143], ["C", 0.8309, 0.4983, 0.0139], ["C", 0.0002, 0.8347, 0.0126], ["C", 0.9985, 0.3344, 0.0137], ["Si", 0.1666, 0.6669, 0.055], ["Si", 0.3327, 0.0001, 0.0551], ["Si", 0.1656, 0.167, 0.0544], ["Si", 0.3328, 0.499, 0.0543], ["Si", 0.5005, 0.8334, 0.055], ["Si", 0.4996, 0.334, 0.0553], ["Si", 0.6668, 0.6666, 0.0545], ["Si", 0.8339, 0.0007, 0.0541], ["Si", 0.6671, 0.1673, 0.0551], ["Si", 0.8329, 0.4995, 0.0549], ["Si", 0.0002, 0.834, 0.0543], ["Si", 0.9997, 0.3332, 0.0546], ["C", 0.1667, 0.5, 0.0685], ["C", 0.3333, 0.8333, 0.0685], ["C", 0.1667, 1.0, 0.0685], ["C", 0.3333, 0.3333, 0.0685], ["C", 0.5, 0.6667, 0.0685], ["C", 0.5, 0.1667, 0.0685], ["C", 0.6667, 0.5, 0.0685], ["C", 0.8333, 0.8333, 0.0685], ["C", 0.6667, 1.0, 0.0685], ["C", 0.8333, 0.3333, 0.0685], ["C", 0.0, 0.6667, 0.0685], ["C", 0.0, 0.1667, 0.0685], ["Si", 0.1667, 0.5, 0.1098], ["Si", 0.3333, 0.8333, 0.1098], ["Si", 0.1667, 1.0, 0.1098], ["Si", 0.3333, 0.3333, 0.1098], ["Si", 0.5, 0.6667, 0.1098], ["Si", 0.5, 0.1667, 0.1098], ["Si", 0.6667, 0.5, 0.1098], ["Si", 0.8333, 0.8333, 0.1098], ["Si", 0.6667, 1.0, 0.1098], ["Si", 0.8333, 0.3333, 0.1098], ["Si", 0.0, 0.6667, 0.1098], ["Si", 0.0, 0.1667, 0.1098], ["C", 0.1667, 0.6667, 0.1235], ["C", 0.3333, 0.0, 0.1235], ["C", 0.1667, 0.1667, 0.1235], ["C", 0.3333, 0.5, 0.1235], ["C", 0.5, 0.8333, 0.1235], ["C", 0.5, 0.3333, 0.1235], ["C", 0.6667, 0.6667, 0.1235], ["C", 0.8333, 0.0, 0.1235], ["C", 0.6667, 0.1667, 0.1235], ["C", 0.8333, 0.5, 0.1235], ["C", 0.0, 0.8333, 0.1235], ["C", 0.0, 0.3333, 0.1235], ["Si", 0.1667, 0.6667, 0.1646], ["Si", 0.3333, 0.0, 0.1646], ["Si", 0.1667, 0.1667, 0.1646], ["Si", 0.3333, 0.5, 0.1646], ["Si", 0.5, 0.8333, 0.1646], ["Si", 0.5, 0.3333, 0.1646], ["Si", 0.6667, 0.6667, 0.1646], ["Si", 0.8333, 0.0, 0.1646], ["Si", 0.6667, 0.1667, 0.1646], ["Si", 0.8333, 0.5, 0.1646], ["Si", 0.0, 0.8333, 0.1646], ["Si", 0.0, 0.3333, 0.1646], ["C", 1.0, 0.5, 0.1782], ["C", 0.1667, 0.8333, 0.1782], ["C", 0.0, 0.0, 0.1782], ["C", 0.1667, 0.3333, 0.1782], ["C", 0.3333, 0.6667, 0.1782], ["C", 0.3333, 0.1667, 0.1782], ["C", 0.5, 0.5, 0.1782], ["C", 0.6667, 0.8333, 0.1782], ["C", 0.5, 1.0, 0.1782], ["C", 0.6667, 0.3333, 0.1782], ["C", 0.8333, 0.6667, 0.1782], ["C", 0.8333, 0.1667, 0.1782], ["Si", 1.0, 0.5, 0.2195], ["Si", 0.1667, 0.8333, 0.2195], ["Si", 0.0, 0.0, 0.2195], ["Si", 0.1667, 0.3333, 0.2195], ["Si", 0.3333, 0.6667, 0.2195], ["Si", 0.3333, 0.1667, 0.2195], ["Si", 0.5, 0.5, 0.2195], ["Si", 0.6667, 0.8333, 0.2195], ["Si", 0.5, 1.0, 0.2195], ["Si", 0.6667, 0.3333, 0.2195], ["Si", 0.8333, 0.6667, 0.2195], ["Si", 0.8333, 0.1667, 0.2195], ["C", 0.1667, 0.6667, 0.2333], ["C", 0.3333, 0.0, 0.2333], ["C", 0.1667, 0.1667, 0.2333], ["C", 0.3333, 0.5, 0.2333], ["C", 0.5, 0.8333, 0.2333], ["C", 0.5, 0.3333, 0.2333], ["C", 0.6667, 0.6667, 0.2333], ["C", 0.8333, 0.0, 0.2333], ["C", 0.6667, 0.1667, 0.2333], ["C", 0.8333, 0.5, 0.2333], ["C", 0.0, 0.8333, 0.2333], ["C", 0.0, 0.3333, 0.2333], ["H", 0.1667, 0.6667, 0.2566], ["H", 0.3333, 0.0, 0.2566], ["H", 0.1667, 0.1667, 0.2566], ["H", 0.3333, 0.5, 0.2566], ["H", 0.5, 0.8333, 0.2566], ["H", 0.5, 0.3333, 0.2566], ["H", 0.6667, 0.6667, 0.2566], ["H", 0.8333, 0.0, 0.2566], ["H", 0.6667, 0.1667, 0.2566], ["H", 0.8333, 0.5, 0.2566], ["H", 0.0, 0.8333, 0.2566], ["H", 0.0, 0.3333, 0.2566], ["Ca", 0.8471, 0.4251, 0.7211], ["O", 0.8432, 0.6646, 0.6326], ["O", 0.1077, 0.3504, 0.8927], ["O", 0.187, 0.8353, 0.6332], ["O", 0.082, 0.7723, 0.7322], ["Ca", 0.5398, 0.3782, 0.6672], ["Ti", 0.6314, 0.4546, 0.8756], ["O", 0.8413, 0.6566, 0.9639], ["O", 0.9894, 0.8086, 0.9154], ["O", 0.6165, 0.9912, 0.6842], ["O", 0.62, 0.0224, 0.7965], ["O", 0.1636, 0.501, 0.807], ["Ti", 0.1215, 0.677, 0.8144], ["O", 0.309, 0.8188, 0.8032], ["O", 0.3873, 0.8605, 0.7436], ["O", 0.4778, 0.8589, 0.9121], ["Ti", 0.5152, 0.0197, 0.7134], ["O", 0.5772, 0.1471, 0.7458], ["O", 0.2772, 0.4346, 0.8502], ["O", 0.6275, 0.6828, 0.7161], ["O", 0.7123, 0.6463, 0.8776], ["O", 0.4335, 0.3958, 0.711], ["Ti", 0.4815, 0.3155, 0.94], ["Ti", 0.2316, 0.1909, 0.772], ["O", 0.6362, 0.316, 0.8069], ["Ti", 0.9888, 0.334, 0.6553], ["O", 0.2001, 0.1768, 0.8102], ["O", 0.4998, 0.9992, 0.9658], ["O", 0.1454, 0.3325, 0.9626], ["O", 0.7856, 0.5289, 0.685], ["O", 0.6879, 0.4575, 0.7492], ["Ca", 0.9648, 0.1551, 0.9326], ["Ti", 0.4367, 0.9598, 0.7796], ["Ti", 0.9422, 0.6327, 0.6635], ["O", 0.0879, 0.6042, 0.685], ["Ca", 0.3435, 0.1082, 0.8367], ["O", 0.8772, 0.2588, 0.7681], ["Ti", 0.5672, 0.2825, 0.7726], ["O", 0.0092, 0.5731, 0.9133], ["O", 0.8385, 0.291, 0.6808], ["Ca", 0.8017, 0.3502, 0.9314], ["O", 0.4944, 0.0008, 0.6331], ["Ca", 0.7728, 0.8047, 0.6727], ["O", 0.0988, 0.5143, 0.7377], ["O", 0.3378, 0.1771, 0.966], ["Ca", 0.1942, 0.026, 0.9298], ["O", 0.656, 0.828, 0.9625], ["O", 0.432, 0.3506, 0.7699], ["Ca", 0.2257, 0.4096, 0.7161], ["Ca", 0.9724, 0.8096, 0.7736], ["Ca", 0.723, 0.2207, 0.8388], ["O", 0.6565, 0.3002, 0.634], ["Ti", 0.2697, 0.3019, 0.8798], ["O", 0.4773, 0.6162, 0.762], ["Ti", 0.0515, 0.428, 0.7739], ["O", 0.504, 0.0623, 0.8602], ["O", 0.8276, 0.1839, 0.9635], ["O", 0.0021, 0.5144, 0.965], ["O", 0.0452, 0.7947, 0.8226], ["Ca", 0.9899, 0.0667, 0.8321], ["O", 0.3563, 0.6587, 0.7099], ["Ti", 0.4975, 0.8457, 0.9498], ["Ti", 0.5152, 0.7478, 0.7332], ["Ti", 0.5395, 0.0562, 0.8977], ["O", 0.1681, 0.8321, 0.963], ["Ti", 0.1564, 0.166, 0.655], ["O", 0.8388, 0.1808, 0.6328], ["O", 0.5504, 0.1794, 0.6884], ["O", 0.45, 0.1431, 0.9171], ["O", 0.6435, 0.4391, 0.9164], ["O", 0.1459, 0.3253, 0.6308], ["Ti", 0.5507, 0.5068, 0.738], ["O", 0.3375, 0.325, 0.9171], ["O", 0.1379, 0.0278, 0.7514], ["O", 0.6801, 0.8472, 0.634], ["O", 0.0091, 0.0107, 0.9617], ["O", 0.8661, 0.9792, 0.7881], ["O", 0.1701, 0.3251, 0.7639], ["O", 0.7299, 0.1539, 0.9017], ["Ti", 0.007, 0.6912, 0.9412], ["O", 0.9532, 0.2553, 0.8392], ["Ti", 0.0715, 0.937, 0.7109], ["O", 0.995, 0.4961, 0.6334], ["Ca", 0.7024, 0.6749, 0.9288], ["O", 0.5101, 0.4909, 0.9629], ["O", 0.3264, 0.8864, 0.6918], ["Ti", 0.0993, 0.4199, 0.8539], ["O", 0.0123, 0.0178, 0.634], ["O", 0.9089, 0.9251, 0.7155], ["O", 0.3364, 0.6907, 0.6341], ["O", 0.4432, 0.329, 0.861], ["O", 0.5097, 0.5065, 0.6344], ["Ca", 0.1787, 0.509, 0.9318], ["Ti", 0.1953, 0.7047, 0.7166], ["O", 0.6381, 0.3207, 0.9657], ["Ti", 0.665, 0.1579, 0.6615], ["O", 0.002, 0.8087, 0.6781], ["Ca", 0.3556, 0.4718, 0.8033], ["O", 0.997, 0.5747, 0.7844], ["O", 0.7728, 0.4284, 0.8638], ["O", 0.1559, 0.1114, 0.8738], ["O", 0.3405, 0.6777, 0.9643], ["O", 0.6558, 0.9481, 0.739], ["O", 0.0951, 0.5934, 0.8521], ["Ca", 0.9519, 0.674, 0.8719], ["O", 0.082, 0.2754, 0.68], ["Ti", 0.7687, 0.0539, 0.7708], ["Ti", 0.3387, 0.8426, 0.6527], ["O", 0.384, 0.0965, 0.786], ["O", 0.3194, 0.1885, 0.6339], ["O", 0.1921, 0.1051, 0.6883]]}, "structure_after_r2scan": {"lattice_angstrom": [[9.228, 5.328, 0.0], [-9.228, 5.328, 0.0], [0.0, 0.0, 45.881]], "sites_fractional": [["Si", 0.9969, 0.4981, 0.5961], ["Si", 0.1672, 0.833, 0.5961], ["Si", 0.9981, 0.9994, 0.5973], ["Si", 0.1633, 0.3332, 0.5969], ["Si", 0.3333, 0.666, 0.5967], ["Si", 0.3284, 0.1693, 0.5992], ["Si", 0.5054, 0.503, 0.6002], ["Si", 0.6666, 0.8338, 0.5986], ["Si", 0.5009, 0.9989, 0.5956], ["Si", 0.6634, 0.3252, 0.5985], ["Si", 0.833, 0.6652, 0.5967], ["Si", 0.835, 0.1669, 0.5967], ["C", 0.1652, 0.665, 0.5832], ["C", 0.3335, 0.0033, 0.5844], ["C", 0.1645, 0.1666, 0.5837], ["C", 0.3348, 0.4993, 0.5851], ["C", 0.4991, 0.8321, 0.5831], ["C", 0.4988, 0.332, 0.5855], ["C", 0.6677, 0.6674, 0.5839], ["C", 0.8335, 0.0004, 0.5839], ["C", 0.6674, 0.1641, 0.5832], ["C", 0.8291, 0.4957, 0.5838], ["C", 0.0005, 0.8335, 0.5839], ["C", 0.9988, 0.3336, 0.5828], ["Si", 0.1663, 0.6662, 0.5422], ["Si", 0.3333, 0.0012, 0.5426], ["Si", 0.1665, 0.1666, 0.5426], ["Si", 0.3341, 0.4999, 0.5431], ["Si", 0.5001, 0.8328, 0.5423], ["Si", 0.4997, 0.3332, 0.5434], ["Si", 0.6665, 0.6665, 0.543], ["Si", 0.8333, 1.0, 0.5427], ["Si", 0.6669, 0.1662, 0.5422], ["Si", 0.8317, 0.4986, 0.5426], ["Si", 0.9999, 0.8336, 0.5425], ["Si", 0.9996, 0.3331, 0.542], ["C", 0.1667, 0.5, 0.5288], ["C", 0.3333, 0.8333, 0.5288], ["C", 0.1667, 1.0, 0.5288], ["C", 0.3333, 0.3333, 0.5288], ["C", 0.5, 0.6667, 0.5288], ["C", 0.5, 0.1667, 0.5288], ["C", 0.6667, 0.5, 0.5288], ["C", 0.8333, 0.8333, 0.5288], ["C", 0.6667, 1.0, 0.5288], ["C", 0.8333, 0.3333, 0.5288], ["C", 0.0, 0.6667, 0.5288], ["C", 0.0, 0.1667, 0.5288], ["Si", 0.1667, 0.5, 0.4875], ["Si", 0.3333, 0.8333, 0.4875], ["Si", 0.1667, 1.0, 0.4875], ["Si", 0.3333, 0.3333, 0.4875], ["Si", 0.5, 0.6667, 0.4875], ["Si", 0.5, 0.1667, 0.4875], ["Si", 0.6667, 0.5, 0.4875], ["Si", 0.8333, 0.8333, 0.4875], ["Si", 0.6667, 1.0, 0.4875], ["Si", 0.8333, 0.3333, 0.4875], ["Si", 0.0, 0.6667, 0.4875], ["Si", 0.0, 0.1667, 0.4875], ["C", 0.1667, 0.6667, 0.4738], ["C", 0.3333, 0.0, 0.4738], ["C", 0.1667, 0.1667, 0.4738], ["C", 0.3333, 0.5, 0.4738], ["C", 0.5, 0.8333, 0.4738], ["C", 0.5, 0.3333, 0.4738], ["C", 0.6667, 0.6667, 0.4738], ["C", 0.8333, 0.0, 0.4738], ["C", 0.6667, 0.1667, 0.4738], ["C", 0.8333, 0.5, 0.4738], ["C", 0.0, 0.8333, 0.4738], ["C", 0.0, 0.3333, 0.4738], ["Si", 0.1667, 0.6667, 0.4326], ["Si", 0.3333, 0.0, 0.4326], ["Si", 0.1667, 0.1667, 0.4326], ["Si", 0.3333, 0.5, 0.4326], ["Si", 0.5, 0.8333, 0.4326], ["Si", 0.5, 0.3333, 0.4326], ["Si", 0.6667, 0.6667, 0.4326], ["Si", 0.8333, 0.0, 0.4326], ["Si", 0.6667, 0.1667, 0.4326], ["Si", 0.8333, 0.5, 0.4326], ["Si", 0.0, 0.8333, 0.4326], ["Si", 0.0, 0.3333, 0.4326], ["C", 1.0, 0.5, 0.4191], ["C", 0.1667, 0.8333, 0.4191], ["C", 0.0, 0.0, 0.4191], ["C", 0.1667, 0.3333, 0.4191], ["C", 0.3333, 0.6667, 0.4191], ["C", 0.3333, 0.1667, 0.4191], ["C", 0.5, 0.5, 0.4191], ["C", 0.6667, 0.8333, 0.4191], ["C", 0.5, 1.0, 0.4191], ["C", 0.6667, 0.3333, 0.4191], ["C", 0.8333, 0.6667, 0.4191], ["C", 0.8333, 0.1667, 0.4191], ["Si", 1.0, 0.5, 0.3778], ["Si", 0.1667, 0.8333, 0.3778], ["Si", 0.0, 0.0, 0.3778], ["Si", 0.1667, 0.3333, 0.3778], ["Si", 0.3333, 0.6667, 0.3778], ["Si", 0.3333, 0.1667, 0.3778], ["Si", 0.5, 0.5, 0.3778], ["Si", 0.6667, 0.8333, 0.3778], ["Si", 0.5, 1.0, 0.3778], ["Si", 0.6667, 0.3333, 0.3778], ["Si", 0.8333, 0.6667, 0.3778], ["Si", 0.8333, 0.1667, 0.3778], ["C", 0.1667, 0.6667, 0.364], ["C", 0.3333, 0.0, 0.364], ["C", 0.1667, 0.1667, 0.364], ["C", 0.3333, 0.5, 0.364], ["C", 0.5, 0.8333, 0.364], ["C", 0.5, 0.3333, 0.364], ["C", 0.6667, 0.6667, 0.364], ["C", 0.8333, 0.0, 0.364], ["C", 0.6667, 0.1667, 0.364], ["C", 0.8333, 0.5, 0.364], ["C", 0.0, 0.8333, 0.364], ["C", 0.0, 0.3333, 0.364], ["H", 0.1667, 0.6667, 0.3407], ["H", 0.3333, 0.0, 0.3407], ["H", 0.1667, 0.1667, 0.3407], ["H", 0.3333, 0.5, 0.3407], ["H", 0.5, 0.8333, 0.3407], ["H", 0.5, 0.3333, 0.3407], ["H", 0.6667, 0.6667, 0.3407], ["H", 0.8333, 0.0, 0.3407], ["H", 0.6667, 0.1667, 0.3407], ["H", 0.8333, 0.5, 0.3407], ["H", 0.0, 0.8333, 0.3407], ["H", 0.0, 0.3333, 0.3407], ["Si", 0.999, 0.4994, 0.0007], ["Si", 0.1671, 0.8327, 0.9996], ["Si", 0.0031, 0.002, 0.9976], ["Si", 0.1639, 0.3332, 0.9978], ["Si", 0.333, 0.6659, 0.0013], ["Si", 0.3329, 0.1707, 0.0006], ["Si", 0.5022, 0.4985, 0.9994], ["Si", 0.6705, 0.8341, 0.0], ["Si", 0.5014, 0.0051, 0.0019], ["Si", 0.6622, 0.3309, 0.0015], ["Si", 0.8348, 0.6645, 0.0005], ["Si", 0.834, 0.1697, 0.9983], ["C", 0.1675, 0.6675, 0.0138], ["C", 0.332, 0.0011, 0.0132], ["C", 0.1656, 0.1681, 0.0131], ["C", 0.3341, 0.4993, 0.0124], ["C", 0.5019, 0.8346, 0.0135], ["C", 0.4987, 0.3339, 0.0149], ["C", 0.6681, 0.6671, 0.013], ["C", 0.8353, 0.0016, 0.0121], ["C", 0.6682, 0.1676, 0.0142], ["C", 0.8317, 0.4981, 0.0142], ["C", 0.0011, 0.834, 0.0129], ["C", 0.9999, 0.3338, 0.0135], ["Si", 0.1666, 0.6667, 0.055], ["Si", 0.3325, 0.0001, 0.0548], ["Si", 0.166, 0.1671, 0.0543], ["Si", 0.333, 0.499, 0.0543], ["Si", 0.5007, 0.8335, 0.055], ["Si", 0.4994, 0.3335, 0.0553], ["Si", 0.667, 0.6667, 0.0547], ["Si", 0.8341, 0.0005, 0.054], ["Si", 0.6675, 0.167, 0.0551], ["Si", 0.8329, 0.4993, 0.055], ["Si", 0.0004, 0.8338, 0.0544], ["Si", 0.9999, 0.333, 0.0544], ["C", 0.1667, 0.5, 0.0685], ["C", 0.3333, 0.8333, 0.0685], ["C", 0.1667, 1.0, 0.0685], ["C", 0.3333, 0.3333, 0.0685], ["C", 0.5, 0.6667, 0.0685], ["C", 0.5, 0.1667, 0.0685], ["C", 0.6667, 0.5, 0.0685], ["C", 0.8333, 0.8333, 0.0685], ["C", 0.6667, 1.0, 0.0685], ["C", 0.8333, 0.3333, 0.0685], ["C", 0.0, 0.6667, 0.0685], ["C", 0.0, 0.1667, 0.0685], ["Si", 0.1667, 0.5, 0.1098], ["Si", 0.3333, 0.8333, 0.1098], ["Si", 0.1667, 1.0, 0.1098], ["Si", 0.3333, 0.3333, 0.1098], ["Si", 0.5, 0.6667, 0.1098], ["Si", 0.5, 0.1667, 0.1098], ["Si", 0.6667, 0.5, 0.1098], ["Si", 0.8333, 0.8333, 0.1098], ["Si", 0.6667, 1.0, 0.1098], ["Si", 0.8333, 0.3333, 0.1098], ["Si", 0.0, 0.6667, 0.1098], ["Si", 0.0, 0.1667, 0.1098], ["C", 0.1667, 0.6667, 0.1235], ["C", 0.3333, 0.0, 0.1235], ["C", 0.1667, 0.1667, 0.1235], ["C", 0.3333, 0.5, 0.1235], ["C", 0.5, 0.8333, 0.1235], ["C", 0.5, 0.3333, 0.1235], ["C", 0.6667, 0.6667, 0.1235], ["C", 0.8333, 0.0, 0.1235], ["C", 0.6667, 0.1667, 0.1235], ["C", 0.8333, 0.5, 0.1235], ["C", 0.0, 0.8333, 0.1235], ["C", 0.0, 0.3333, 0.1235], ["Si", 0.1667, 0.6667, 0.1646], ["Si", 0.3333, 0.0, 0.1646], ["Si", 0.1667, 0.1667, 0.1646], ["Si", 0.3333, 0.5, 0.1646], ["Si", 0.5, 0.8333, 0.1646], ["Si", 0.5, 0.3333, 0.1646], ["Si", 0.6667, 0.6667, 0.1646], ["Si", 0.8333, 0.0, 0.1646], ["Si", 0.6667, 0.1667, 0.1646], ["Si", 0.8333, 0.5, 0.1646], ["Si", 0.0, 0.8333, 0.1646], ["Si", 0.0, 0.3333, 0.1646], ["C", 1.0, 0.5, 0.1782], ["C", 0.1667, 0.8333, 0.1782], ["C", 0.0, 0.0, 0.1782], ["C", 0.1667, 0.3333, 0.1782], ["C", 0.3333, 0.6667, 0.1782], ["C", 0.3333, 0.1667, 0.1782], ["C", 0.5, 0.5, 0.1782], ["C", 0.6667, 0.8333, 0.1782], ["C", 0.5, 1.0, 0.1782], ["C", 0.6667, 0.3333, 0.1782], ["C", 0.8333, 0.6667, 0.1782], ["C", 0.8333, 0.1667, 0.1782], ["Si", 1.0, 0.5, 0.2195], ["Si", 0.1667, 0.8333, 0.2195], ["Si", 0.0, 0.0, 0.2195], ["Si", 0.1667, 0.3333, 0.2195], ["Si", 0.3333, 0.6667, 0.2195], ["Si", 0.3333, 0.1667, 0.2195], ["Si", 0.5, 0.5, 0.2195], ["Si", 0.6667, 0.8333, 0.2195], ["Si", 0.5, 1.0, 0.2195], ["Si", 0.6667, 0.3333, 0.2195], ["Si", 0.8333, 0.6667, 0.2195], ["Si", 0.8333, 0.1667, 0.2195], ["C", 0.1667, 0.6667, 0.2333], ["C", 0.3333, 0.0, 0.2333], ["C", 0.1667, 0.1667, 0.2333], ["C", 0.3333, 0.5, 0.2333], ["C", 0.5, 0.8333, 0.2333], ["C", 0.5, 0.3333, 0.2333], ["C", 0.6667, 0.6667, 0.2333], ["C", 0.8333, 0.0, 0.2333], ["C", 0.6667, 0.1667, 0.2333], ["C", 0.8333, 0.5, 0.2333], ["C", 0.0, 0.8333, 0.2333], ["C", 0.0, 0.3333, 0.2333], ["H", 0.1667, 0.6667, 0.2566], ["H", 0.3333, 0.0, 0.2566], ["H", 0.1667, 0.1667, 0.2566], ["H", 0.3333, 0.5, 0.2566], ["H", 0.5, 0.8333, 0.2566], ["H", 0.5, 0.3333, 0.2566], ["H", 0.6667, 0.6667, 0.2566], ["H", 0.8333, 0.0, 0.2566], ["H", 0.6667, 0.1667, 0.2566], ["H", 0.8333, 0.5, 0.2566], ["H", 0.0, 0.8333, 0.2566], ["H", 0.0, 0.3333, 0.2566], ["Ca", 0.8588, 0.4465, 0.7213], ["O", 0.845, 0.6627, 0.6321], ["O", 0.1269, 0.3671, 0.8941], ["O", 0.1838, 0.8314, 0.6322], ["O", 0.1418, 0.7602, 0.7337], ["Ca", 0.515, 0.3393, 0.6652], ["Ti", 0.6092, 0.4436, 0.8795], ["O", 0.8406, 0.6575, 0.9646], ["O", 0.9817, 0.7986, 0.9147], ["O", 0.6355, 0.9893, 0.6877], ["O", 0.5667, 0.9566, 0.7964], ["O", 0.1429, 0.4655, 0.8072], ["Ti", 0.0788, 0.6302, 0.812], ["O", 0.2618, 0.766, 0.7976], ["O", 0.4188, 0.8301, 0.7402], ["O", 0.4838, 0.8622, 0.9129], ["Ti", 0.5038, 0.9977, 0.7095], ["O", 0.5678, 0.1069, 0.7441], ["O", 0.2708, 0.412, 0.8486], ["O", 0.6058, 0.6361, 0.713], ["O", 0.6909, 0.6349, 0.8793], ["O", 0.413, 0.3479, 0.7102], ["Ti", 0.4973, 0.3241, 0.941], ["Ti", 0.215, 0.1441, 0.7748], ["O", 0.6078, 0.2546, 0.8062], ["Ti", 0.9983, 0.3411, 0.6583], ["O", 0.1856, 0.1246, 0.8132], ["O", 0.5011, 0.0008, 0.9657], ["O", 0.1547, 0.3357, 0.9624], ["O", 0.7679, 0.5076, 0.6814], ["O", 0.6666, 0.4081, 0.7473], ["Ca", 0.9859, 0.1581, 0.9328], ["Ti", 0.4008, 0.9058, 0.7761], ["Ti", 0.9312, 0.6041, 0.6613], ["O", 0.0665, 0.5392, 0.684], ["Ca", 0.3852, 0.1194, 0.8316], ["O", 0.8575, 0.2047, 0.7756], ["Ti", 0.5502, 0.2357, 0.7705], ["O", 0.0072, 0.5671, 0.9131], ["O", 0.8286, 0.2816, 0.6816], ["Ca", 0.8084, 0.3438, 0.9329], ["O", 0.4996, 0.9937, 0.6324], ["Ca", 0.6932, 0.7022, 0.6639], ["O", 0.0809, 0.4651, 0.7381], ["O", 0.3401, 0.1834, 0.9649], ["Ca", 0.1938, 0.0149, 0.9308], ["O", 0.6574, 0.8267, 0.9629], ["O", 0.4158, 0.3084, 0.7692], ["Ca", 0.2029, 0.3494, 0.7197], ["Ca", 0.9118, 0.7983, 0.78], ["Ca", 0.7312, 0.2223, 0.8443], ["O", 0.6548, 0.2921, 0.6339], ["Ti", 0.2808, 0.3092, 0.882], ["O", 0.4867, 0.5817, 0.7631], ["Ti", 0.0269, 0.3801, 0.7753], ["O", 0.5027, 0.0488, 0.8608], ["O", 0.8338, 0.1778, 0.9629], ["O", 0.0005, 0.512, 0.9652], ["O", 0.9997, 0.7404, 0.8218], ["Ca", 0.9929, 0.0501, 0.8417], ["O", 0.3423, 0.5999, 0.7136], ["Ti", 0.5007, 0.8467, 0.9506], ["Ti", 0.5264, 0.7176, 0.7356], ["Ti", 0.538, 0.0559, 0.8983], ["O", 0.1636, 0.8258, 0.9629], ["Ti", 0.1344, 0.1323, 0.6584], ["O", 0.8387, 0.182, 0.6332], ["O", 0.5233, 0.1428, 0.6842], ["O", 0.4516, 0.1509, 0.9163], ["O", 0.6691, 0.443, 0.9187], ["O", 0.1397, 0.3236, 0.6324], ["Ti", 0.5345, 0.462, 0.7366], ["O", 0.4085, 0.393, 0.9119], ["O", 0.0957, 0.9907, 0.7533], ["O", 0.6679, 0.8387, 0.6331], ["O", 0.0135, 0.0083, 0.9622], ["O", 0.842, 0.9458, 0.8032], ["O", 0.1583, 0.2844, 0.7677], ["O", 0.7286, 0.1616, 0.8993], ["Ti", 0.0003, 0.6843, 0.9411], ["O", 0.9484, 0.2327, 0.845], ["Ti", 0.0519, 0.8593, 0.7176], ["O", 0.9903, 0.4914, 0.6322], ["Ca", 0.6985, 0.6716, 0.9297], ["O", 0.5158, 0.4912, 0.9638], ["O", 0.3288, 0.8357, 0.689], ["Ti", 0.098, 0.4059, 0.8546], ["O", 0.0022, 0.0028, 0.6335], ["O", 0.8834, 0.7455, 0.7325], ["O", 0.3331, 0.6816, 0.6329], ["O", 0.4343, 0.3128, 0.8591], ["O", 0.5222, 0.509, 0.6352], ["Ca", 0.1805, 0.5156, 0.933], ["Ti", 0.1993, 0.6474, 0.7138], ["O", 0.6411, 0.3177, 0.9663], ["Ti", 0.6743, 0.1496, 0.6606], ["O", 0.0155, 0.7665, 0.6814], ["Ca", 0.3407, 0.4419, 0.8017], ["O", 0.9533, 0.5074, 0.7839], ["O", 0.7462, 0.4207, 0.8629], ["O", 0.1459, 0.1208, 0.888], ["O", 0.3425, 0.6789, 0.9646], ["O", 0.6968, 0.8846, 0.7492], ["O", 0.0703, 0.5644, 0.8508], ["Ca", 0.9326, 0.6495, 0.8722], ["O", 0.0672, 0.2494, 0.681], ["Ti", 0.7454, 0.004, 0.7801], ["Ti", 0.3377, 0.8356, 0.6497], ["O", 0.3584, 0.055, 0.7808], ["O", 0.3075, 0.1751, 0.6357], ["O", 0.1326, 0.0454, 0.6909]]}, "definitions": "The barrier for holes is the channel's valence edge less the insulator's, and that for electrons is the insulator's conduction edge less the channel's. By our own rule, the glass's valence edge passes over one filled level for every 20 anions, which in oxides usually puts it 0.2 to 0.7 eV under the highest, and with nitrogen can put it further. Its conduction edge passes over up to as many empty levels that are spread over fewer than ten atoms.", "run_times": ["r²SCAN and HSE06 on the channel's crystal (8 atoms): 8 s on 16 vCPUs (Intel Xeon).", "melt, quench and vibrations of the glass with PET-MAD, 6 runs (104 atoms): 1,650 to 1,858 s each on 4 vCPUs (AMD EPYC).", "r²SCAN relaxation of the glass in the DFT code, 6 runs (104 atoms): 216 to 1,390 s each on 16 vCPUs (AMD EPYC, Intel Xeon).", "levels of the glass in the DFT code, once with HSE06 and twice with dielectric-dependent PBE0, 6 runs (104 atoms): 281 to 527 s each on 16 vCPUs (AMD EPYC, Intel Xeon).", "melt and quench of the insulator on the channel with PET-MAD, 10 runs (279 atoms): 1,044 to 2,653 s each on 16 vCPUs (AMD EPYC, Intel Xeon).", "r²SCAN relaxation of the stack in the DFT code, 10 runs (375 atoms): 287 to 959 s each on 16 vCPUs (Intel Xeon)."]}